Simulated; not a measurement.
{"formula": "BaB2O4", "space_group": "Pbcn", "property": "effective masses", "method": {"name": "r²SCAN without spin–orbit coupling or phonons, as the bare bands' conductivity masses, averaged over each edge's carriers at 300 K", "program": "The DFT code and BoltzTraP2 26.3.1", "known_error": "We have no test on bands as narrow as its holes', whose masses depend strongly on the functional, and whose real carriers often hop as small polarons, while in our tests the electrons' masses of 12 semiconductors were 8% off HSE06's."}, "notes": ["A carrier's mass is the harmonic mean over directions.", "The distance to the next band is the least at one k-point, among the states within 0.1 eV of the edge.", "Coordinates of k are in the reciprocal axes of the conventional cell.", "The remaining notes are on the crystal's structure and ground state.", "The gap in r²SCAN is typically 20 to 30% too narrow, by our tests."], "structure": {"cell": {"a": 12.502, "b": 4.415, "c": 7.155}, "sites": [["Ba", "4c", 0, 0.24, 0.25], ["B", "8d", 0.1964, 0.3296, 0.6181], ["O", "8d", 0.0962, 0.2404, 0.5898], ["O", "8d", 0.2143, 0.3559, 0.1369]], "relaxed_in": "r²SCAN", "starting_structure": "a guess, made by putting other elements into another crystal's structure, and relaxing or resizing it with learned potentials"}, "values": {"electron_mass_mₑ": 0.54, "electron_masses_by_direction_mₑ": {"along c": 0.42, "along b": 0.61, "along a": 0.65}, "electron_density_of_states_mass_mₑ": 0.55, "effective_density_of_conduction_states_at_300_K_per_cm3": 1e+19, "conduction_bottom_at": "Γ", "distance_to_the_next_conduction_band_eV": 0.57, "hole_mass_mₑ": 3.9, "hole_masses_by_direction_mₑ": {"along b": 1.6, "along a": 10, "along c": 23}, "hole_density_of_states_mass_mₑ": 8.3, "effective_density_of_valence_states_at_300_K_per_cm3": 6e+20, "valence_top_at": "zone-boundary point k = (0, 0.5, 0)", "distance_to_the_next_valence_band_eV": 0.0}, "ground_state": {"method": "r²SCAN", "program": "dft", "energy_above_hull_meV_per_atom": 18, "magnetic_order": "none"}, "notes_on_the_results": {"notes": ["Two bands meet at the valence top, to within 5 meV.", "The remaining notes are on the crystal's structure and ground state.", "The crystal lies 18 meV per atom above another structure of this formula, one from our own calculations in space group P2_1/c.", "Another structure of this formula, a measured one (COD 2015570) in space group R3c, lies 9 meV per atom below the crystal."]}, "run_times": {"this_property": ["r²SCAN single point with band energies, 6 runs (28 atoms, 30 k-points): from 9 s (bands at 14 k-points) to 35 s (bands at 320 k-points) on 16 vCPUs (AMD EPYC), summing to 2.0 min.", "r²SCAN single point with band energies (28 atoms, 30 k-points, bands at 1 k-point): 13 s on 4 vCPUs (AMD EPYC).", "BoltzTraP2, band interpolation and Boltzmann transport (28 atoms, 10 bands, 476 irreducible k-points): 16 s on 4 vCPUs (AMD EPYC).", "Together these used 34 vCPU-minutes."]}}